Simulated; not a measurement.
{"formula": "NbNi14Sn", "space_group": "P4/mmm", "property": "orbital make-up of the electronic states", "method": {"name": "r²SCAN, with Löwdin's projections of the states", "program": "our DFT code", "known_error": "In our tests on 61 crystals, our DFT code and VASP agreed within 0.05 eV on a centre and 1 point on a share nine times in ten, but another choice of orbitals often changes a share by 10 to 60% of itself, and typically moves a centre by 0.1 eV, or by 0.3 for an early metal's d and 0.7 for a metal's p."}, "notes": ["Our DFT code projects the states on free atoms' orbitals, made orthogonal by Löwdin's method, and our own script averages over energy, so counts and shares are approximate.", "A shell's centre is the mean energy of the middle 80% of its filled states, over all its element's atoms, and its marks are the means around their 10% and 90% points. Its count includes its share of the bonds, so a formally empty shell has one too.", "Energies are from the Fermi level, and states are counted down to −12 eV, or −17 for Nb 4d, Sn 5s and Sn 5p. A shell may have gaps between its marks, so its centre is a mean and needn't be a level. Weight in a distant band can pull a mark far out, and the centre too.", "Densities of states are of both spins, and are converged to about 5%, except beside narrow peaks and in dips. Those at the Fermi level are averaged over about 0.1 eV, so beside a steep edge they take in its tail.", "The rest of the states lies in shells that aren't named, such as most elements' outer s, or in no orbital, as between the atoms. Most metals' empty p shells aren't projected on, so their neighbours' counts and shares take in part of that weight.", "These states are calculated without spin–orbit coupling, which would split Sn 5p.", "The remaining notes are on the crystal's structure and ground state.", "r²SCAN can give a metal moments that are too large, or that the real one lacks, and can choose the wrong order."], "caution": "The crystal's structure or ground state is in some doubt; see the notes after the results.", "structure": {"cell": {"a": 5.082, "c": 7.086}, "sites": [["Nb", "1a", 0, 0, 0], ["Ni", "1b", 0, 0, 0.5], ["Ni", "1d", 0.5, 0.5, 0.5], ["Ni", "2e", 0, 0.5, 0.5], ["Ni", "2f", 0, 0.5, 0], ["Ni", "8r", 0.2474, 0.2474, 0.2633], ["Sn", "1c", 0.5, 0.5, 0]], "relaxed_in": "r²SCAN", "starting_structure": "a calculated one from the Alexandria database"}, "values": {"filled_shells": {"Nb 4d": {"electrons_per_atom": 4.4, "centre_eV": -3.44, "lower_mark_eV": -5.4, "upper_mark_eV": -1.0}, "Ni 3d": {"electrons_per_atom": 8.8, "centre_eV": -2.18, "lower_mark_eV": -4.1, "upper_mark_eV": -0.7}, "Sn 5s": {"electrons_per_atom": 1.4, "centre_eV": -9.17, "lower_mark_eV": -10.5, "upper_mark_eV": -4.0}, "Sn 5p": {"electrons_per_atom": 3.1, "centre_eV": -4.83, "lower_mark_eV": -7.0, "upper_mark_eV": -1.8}}, "states_at_the_fermi_level_per_eV_per_atom": 0.87, "mean_states_per_eV_per_atom_in_ranges_from_the_fermi_level": {"−1.5 to 0 eV": 1.78, "−0.3 to 0 eV": 0.97, "0 to 0.3 eV": 0.93, "0 to 1.5 eV": 0.64}, "shares_at_the_fermi_level_percent": {"Ni 3d": 88, "Nb 4d": 4, "Sn 5p": 2, "the rest": 6}, "states_at_the_fermi_level_per_eV_per_atom_of_its_element": {"Nb 4d": 0.54, "Ni 3d": 0.87, "Sn 5s": 0.028, "Sn 5p": 0.29}}, "ground_state": {"method": "r²SCAN", "program": "our DFT code", "energy_above_hull_meV_per_atom": 53, "magnetic_order": "ferromagnetic", "kind_of_order_is_decided_in_this_method": false}, "notes_on_the_results": {"notes": ["Within 1.5 eV of the Fermi level the density of states, per eV and atom and averaged over about 0.1 eV, is highest (2.81) at the lower end of that range. Within 1.5 eV of the Fermi level it is lowest (0.40) at the upper end of that range.", "The remaining notes are on the crystal's structure and ground state.", "The magnetic order is undecided, since the lowest states are too close to rank with confidence.", "In its magnetic order, a distortion shifts atoms by up to 0.01 Å, which is averaged out in the structure that is given."]}, "run_times": {"this_property": ["Our DFT code, r²SCAN single point with density of states (16 atoms, 245 k-points, 1,690-point k-mesh for the density of states, spin-polarised): 3.7 min on 16 vCPUs (Intel Xeon)."]}}